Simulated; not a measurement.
{"formula": "CsAuBr3", "space_group": "I4/mmm", "property": "an insulator's gap by self-consistent GW, with excitons in the screening", "method": {"name": "QSGW with the vertex, starting from the crystal as relaxed in r²SCAN+rVV10", "program": "VASP 6.6.1; our DFT code", "as_run": ["QSGW with the vertex, by VASP on top of our DFT code's G₀W₀, on the structure that r²SCAN+rVV10 relaxed in our DFT code, without spin–orbit coupling or phonons. Starting from HSE06, the levels and orbitals are iterated in both G and the screening, first plainly and then with the attraction between electrons and holes in the screening."], "in_general": "Quasiparticle self-consistent GW, with a vertex that adds the attraction between electrons and holes to its screening, and so removes most of plain QSGW's excess. A like method missed measured gaps by 0.3 eV on average over 101 crystals (Großmann and colleagues, 2025). Spin–orbit coupling and phonons, which both narrow gaps, are left out. Our DFT code calculates the first step and VASP the further cycles. Our own scripts extrapolate the first step in plane waves and k-points, add the cycles' change, corrected for their coarse mesh, and interpolate onto denser bands.", "caveats": ["The vertex's step is from 4 k-points, with 41 filled bands and 60 empty ones. The numerical error is about ±0.31 eV, its largest part from the vertex's bands and cycles."]}, "notes": ["QSGW with the vertex, by VASP on top of our DFT code's G₀W₀, on the structure that r²SCAN+rVV10 relaxed in our DFT code, without spin–orbit coupling or phonons. Starting from HSE06, the levels and orbitals are iterated in both G and the screening, first plainly and then with the attraction between electrons and holes in the screening.", "The attraction between electrons and holes makes the electrons screen more strongly, and that is what narrows the gap."], "structure": {"cell": {"a": 7.677, "c": 11.26}, "sites": [["Cs", "4d", 0, 0.5, 0.25], ["Au", "2a", 0, 0, 0], ["Au", "2b", 0, 0, 0.5], ["Br", "4e", 0, 0, 0.2174], ["Br", "8h", 0.2704, 0.2704, 0]], "relaxed_in": "r²SCAN+rVV10", "starting_structure": "a calculated one from the Materials Project"}, "values": {"band_gap_by_QSGW_with_the_vertex_in_eV": null, "least_direct_gap_by_QSGW_with_the_vertex_in_eV": null}, "notes_on_the_results": {"notes": ["Band gap by QSGW with the vertex: not settled. It is roughly 0.6 eV, but the error is too large to count it.", "Between the two edge states HSE06 gives a gap of 0.72 eV, one step of GW from it gives 0.96, QSGW gives 1.02 and QSGW with the vertex gives 0.64.", "Spin–orbit coupling changes r²SCAN's gap by under 0.02 eV, which isn't included."]}, "run_times": {"this_calculation": ["Our DFT code, G₀W₀@HSE06 quasiparticle energies with their ground state, 2 runs (10 atoms, 803 bands, 100 eV screening cutoff): 16 s (1 k-point) and 1.7 min (16 k-points) on 4 vCPUs (AMD EPYC).", "Our DFT code, G₀W₀@HSE06 quasiparticle energies with their ground state, 4 runs (10 atoms): from 20 s (1 k-point, 890 bands, 105 eV screening cutoff) to 2.7 min (1 k-point, 3,238 bands, 260 eV screening cutoff) on 16 vCPUs, summing to 5.7 min.", "Our DFT code, G₀W₀@HSE06 quasiparticle energies with their ground state, 2 runs (10 atoms, 803 bands, 100 eV screening cutoff): 47 s (4×4×4 k-mesh) and 74 s (128 k-points) on 60 vCPUs (AMD EPYC).", "Our DFT code, r²SCAN+rVV10 single point with band energies, 2 runs (10 atoms, 75 k-points): 7 s (bands at 11 k-points) and 9 s (bands at 13 k-points) on 4 vCPUs (AMD EPYC).", "Our DFT code, r²SCAN single point, 2 runs (10 atoms): 5 s (3×3×3 k-mesh) and 8 s (5×5×5 k-mesh) on 4 vCPUs (AMD EPYC).", "Our DFT code, r²SCAN single point with band energies, 5 runs (10 atoms, 75 k-points): from 7 s (bands at 11 k-points) to 13 s (bands at 60 k-points) on 4 vCPUs (AMD EPYC), summing to 48 s.", "Our DFT code, r²SCAN+SOC single point with band energies (10 atoms, 75 k-points, with a search for the band edges over many further k-points): 32 s on 16 vCPUs (AMD EPYC)."]}}